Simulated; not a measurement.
{"series": "Zr through openings in monolayer 1T-TiS₂", "what_changes": "the opening", "about": "These values are gathered from the members' own records, and the series may have further members that aren't given here. A pair of members is compared in the methods that have both. The methods disagree on it if two put it in opposite orders, each by more than any stated margin, and it's otherwise too close to tell if one is within that margin. Signs are counted likewise. A percentage is null where the mean size is within the margin. Agreement between methods doesn't show that they're right.", "quantities": [{"quantity": "the barrier for one neutral atom to pass through, from where it lands on the upper face (0 where it falls into the opening; a low one can hide a deep trap, as it leaves out the energy to get away), in eV", "methods_and_checks": ["Plane-wave PAW DFT in our DFT code, on a neutral, free-standing sheet. r²SCAN+rVV10 (in TaS₂ and NbS₂, rev-vdW-DF2) relaxed the minima and paths, which the learned potential PET-MAD-S 1.6 proposed, and the other functionals are single points at its structures. The barriers are unchecked, as we found no measured one for a metal's passage through a known opening. Against related measurements, mostly on supported sheets or bulk crystals, r²SCAN+rVV10 missed two of our marks. Taking a top under the free atom's energy plus 0.3 eV as passable, it gave 4 of 5 reported outcomes (3 of them inferred with DFT's help), but not the only one that was blocked, Au at bilayer silica. For K on graphene it gave a binding 46% (0.46 eV) stronger, and a height just over 7% lower, than those on graphite, against marks of 25% and 7%. It met our marks on 6 bond lengths in graphene's holes (1.2% off on average; 4 are EXAFS fits of N-doped carbon powders) and on adatoms' sites and magnetism (5 of 6 right, but not Co's site). The search can miss a lower path or minimum. A second one, with other random starts and twice the effort, moved 5 of 58 random cases' barriers by over 0.1 eV: one down by 0.4 eV (53%), and four up by 8 to 14%. Another learned potential led DFT to a barrier over 0.1 eV lower in 2 of 27 (by 4 to 5%), and to such a deeper minimum in 1 of 28 (by 7% of its binding). Cells about twice as large moved 10 barriers by 0.05 eV on average (1.5% of their mean, but 45% of the smallest), and their binding energies by up to 7%, though the cases that depend most on the k-mesh weren't among them. In 4 cases VASP, on the same structures, differed by up to 0.02 eV in the barrier (at most 8%) and up to 0.13 eV in the binding energy (29% of that one)."], "members": [{"member": "no defect", "r²SCAN+rVV10": 1.69, "HSE06+rVV10": 1.2, "rev-vdW-DF2": 1.57, "RPBE": 1.55}, {"member": "one S vacancy in the upper face", "note": "A trap lies on the path, out of which the atom has to climb about 1.3 eV in r²SCAN+rVV10, more than the barrier from above. On the way from below the atom meets a trap, out of which it has to climb about 1.3 eV in r²SCAN+rVV10, more than the barrier from that side. In r²SCAN+rVV10 the cell's moment is 4 μB at the upper landing and 2 at the top, so the barrier assumes that the spin changes freely on the way. At the landing from above the guest has pulled one of the sheet's atoms from its place, so the opening has changed.", "r²SCAN+rVV10": 0.98, "HSE06+rVV10": 0.98, "rev-vdW-DF2": 0.68, "RPBE": 0.8}, {"member": "two S vacancies, one in each face and as close as they can be", "note": "From above the atom can stop at a height of 2.1 Å, but a way that never rises more than 0.1 eV above that leads on to a minimum that is 0.33 eV lower, in r²SCAN+rVV10 on the coarser k-mesh. So that minimum is taken as the landing. ", "r²SCAN+rVV10": 1.08, "HSE06+rVV10": 0.92, "rev-vdW-DF2": 1.03, "RPBE": 1.12}], "agreement": {"margin": 0.1, "all methods": {"on_each_member's_sign": {"agree": 3, "disagree": 0}, "on_each_pair's_order": {"agree": 2, "disagree": 0, "too_close_to_tell": 1}}, "HSE06+rVV10 against r²SCAN+rVV10": {"on_each_member's_sign": {"agree": 3, "disagree": 0}, "on_each_pair's_order": {"agree": 2, "disagree": 0, "too_close_to_tell": 1}, "mean_difference": -0.217, "mean_absolute_difference_as_percent_of_the_mean_size": 17.3, "mean_absolute_difference_in_changes_between_members_as_percent_of_their_mean_size": 69.0}, "rev-vdW-DF2 against r²SCAN+rVV10": {"on_each_member's_sign": {"agree": 3, "disagree": 0}, "on_each_pair's_order": {"agree": 2, "disagree": 0, "too_close_to_tell": 1}, "mean_difference": -0.157, "mean_absolute_difference_as_percent_of_the_mean_size": 12.5, "mean_absolute_difference_in_changes_between_members_as_percent_of_their_mean_size": 35.2}, "RPBE against r²SCAN+rVV10": {"on_each_member's_sign": {"agree": 3, "disagree": 0}, "on_each_pair's_order": {"agree": 2, "disagree": 0, "too_close_to_tell": 1}, "mean_difference": -0.0933, "mean_absolute_difference_as_percent_of_the_mean_size": 9.6, "mean_absolute_difference_in_changes_between_members_as_percent_of_their_mean_size": 31.0}}}, {"quantity": "the atom's binding energy in the deepest minimum that was found at the opening with the sheet's atoms in their places, from the free atom (positive where it binds), in eV", "methods_and_checks": ["Plane-wave PAW DFT in our DFT code, on a neutral, free-standing sheet. r²SCAN+rVV10 (in TaS₂ and NbS₂, rev-vdW-DF2) relaxed the minima and paths, which the learned potential PET-MAD-S 1.6 proposed, and the other functionals are single points at its structures. The barriers are unchecked, as we found no measured one for a metal's passage through a known opening. Against related measurements, mostly on supported sheets or bulk crystals, r²SCAN+rVV10 missed two of our marks. Taking a top under the free atom's energy plus 0.3 eV as passable, it gave 4 of 5 reported outcomes (3 of them inferred with DFT's help), but not the only one that was blocked, Au at bilayer silica. For K on graphene it gave a binding 46% (0.46 eV) stronger, and a height just over 7% lower, than those on graphite, against marks of 25% and 7%. It met our marks on 6 bond lengths in graphene's holes (1.2% off on average; 4 are EXAFS fits of N-doped carbon powders) and on adatoms' sites and magnetism (5 of 6 right, but not Co's site). The search can miss a lower path or minimum. A second one, with other random starts and twice the effort, moved 5 of 58 random cases' barriers by over 0.1 eV: one down by 0.4 eV (53%), and four up by 8 to 14%. Another learned potential led DFT to a barrier over 0.1 eV lower in 2 of 27 (by 4 to 5%), and to such a deeper minimum in 1 of 28 (by 7% of its binding). Cells about twice as large moved 10 barriers by 0.05 eV on average (1.5% of their mean, but 45% of the smallest), and their binding energies by up to 7%, though the cases that depend most on the k-mesh weren't among them. In 4 cases VASP, on the same structures, differed by up to 0.02 eV in the barrier (at most 8%) and up to 0.13 eV in the binding energy (29% of that one)."], "members": [{"member": "no defect", "r²SCAN+rVV10": 6.38, "HSE06+rVV10": 6.17, "rev-vdW-DF2": 6.9, "RPBE": 6.16}, {"member": "one S vacancy in the upper face", "note": "In r²SCAN+rVV10 a minimum with an atom of the sheet out of its place lies 0.19 eV deeper. At the landing from above the guest has pulled one of the sheet's atoms from its place, so the opening has changed.", "r²SCAN+rVV10": 6.17, "HSE06+rVV10": 6.32, "rev-vdW-DF2": 6.62, "RPBE": 5.9}, {"member": "two S vacancies, one in each face and as close as they can be", "note": "In r²SCAN+rVV10 a minimum with an atom of the sheet out of its place lies 0.17 eV deeper. In its deepest minimum the guest has taken the site of one Ti, which it has pushed 3.0 Å away. That minimum still counts, as that atom keeps at least half of its bonds. ", "r²SCAN+rVV10": 6.9, "HSE06+rVV10": 7.03, "rev-vdW-DF2": 7.33, "RPBE": 6.58}], "agreement": {"margin": 0.1, "all methods": {"on_each_member's_sign": {"agree": 3, "disagree": 0}, "on_each_pair's_order": {"agree": 2, "disagree": 1}}, "HSE06+rVV10 against r²SCAN+rVV10": {"on_each_member's_sign": {"agree": 3, "disagree": 0}, "on_each_pair's_order": {"agree": 2, "disagree": 1}, "mean_difference": 0.0233, "mean_absolute_difference_as_percent_of_the_mean_size": 2.5, "mean_absolute_difference_in_changes_between_members_as_percent_of_their_mean_size": 49.3}, "rev-vdW-DF2 against r²SCAN+rVV10": {"on_each_member's_sign": {"agree": 3, "disagree": 0}, "on_each_pair's_order": {"agree": 3, "disagree": 0}, "mean_difference": 0.467, "mean_absolute_difference_as_percent_of_the_mean_size": 7.2, "mean_absolute_difference_in_changes_between_members_as_percent_of_their_mean_size": 12.3}, "RPBE against r²SCAN+rVV10": {"on_each_member's_sign": {"agree": 3, "disagree": 0}, "on_each_pair's_order": {"agree": 3, "disagree": 0}, "mean_difference": -0.27, "mean_absolute_difference_as_percent_of_the_mean_size": 4.2, "mean_absolute_difference_in_changes_between_members_as_percent_of_their_mean_size": 13.7}}}]}